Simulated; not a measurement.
{"formula": "Zr6VAs2", "space_group": "P-62m", "property": "plasma frequency and Fermi velocity", "method": {"name": "r²SCAN", "program": "The DFT code and BoltzTraP2 26.3.1", "known_error": "In our tests on 28 metals, its plasma frequencies missed the measured ones by 13% in the median and were mostly too high, most of all in the magnets Fe and FeSn, at 1.7 and 2.6 times the measured."}, "notes": ["BoltzTraP2 interpolated the bands from 1805 irreducible k-points. The sums over the Fermi surface are at 300 K, without spin–orbit coupling. The plasma frequency is Drude's, unscreened. All electrons are taken to have one mean free path λ, which isn't calculated. Correlations that make electrons heavier are left out.", "These are the figures of the magnetic order that is given, and can change much with that order."], "caution": "The crystal's structure or ground state is in some doubt; see the notes after the results.", "values": {"plasma_frequency_eV": 1.9, "rms_fermi_velocity_1e5_m_per_s": 1.9, "resistivity_times_mean_free_path_1e-16_ohm_m2": 28.1, "lowest_plasma_frequency_eV": 1.81, "highest_plasma_frequency_eV": 1.94, "resistivity_times_mean_free_path_along_best_axis_1e-16_ohm_m2": 26.9, "resistivity_times_mean_free_path_along_worst_axis_1e-16_ohm_m2": 30.9}, "structure": {"cell": {"a": 7.455, "c": 3.739}, "sites": [["Zr", "3f", 0.4144, 0, 0], ["Zr", "3g", 0.7502, 0, 0.5], ["V", "1a", 0, 0, 0], ["As", "2d", "1/3", "2/3", 0.5]], "relaxed_in": "r²SCAN", "starting_structure": "a calculated one from the Open Quantum Materials Database"}, "ground_state": {"method": "r²SCAN", "program": "dft", "energy_above_hull_meV_per_atom": 84, "magnetic_order": "antiferromagnetic", "kind_of_order_is_decided_in_this_method": false}, "notes_on_the_results": {"notes": ["The plasma frequency is 1.94 eV in the ab plane and 1.81 along c, with a root mean square of 1.90. On their own k-mesh, these sums have 0.76 states per eV and atom at the Fermi level.", "The resistivity times λ is 26.9 × 10⁻¹⁶ Ω m² in the ab plane and 30.9 along c, with a harmonic mean of 28.1.", "The remaining notes are on the crystal's structure and ground state.", "The magnetic order is undecided, since the lowest states are too close to rank with confidence. DFT often gives a metal weak moments that the real one lacks, so this one's may not be real."]}, "run_times": {"this_property": ["r²SCAN single point with band energies, 13 runs (18 atoms, 384 k-points, spin-polarised): from 3.4 min (bands at 40 k-points) to 11 min (bands at 337 k-points) on 16 vCPUs (Intel Xeon), summing to 97 min.", "BoltzTraP2, band interpolation and Boltzmann transport, 5 runs (18 atoms, 20 bands): from 4 s (258 irreducible k-points) to 22 s (1,805 irreducible k-points) on 4 vCPUs (AMD EPYC), summing to 46 s.", "Together these used 26 vCPU-hours."]}}